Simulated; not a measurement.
{"formula": "NaLiZn2Cl6", "space_group": "C2/c", "property": "electric field gradients and quadrupole couplings", "method": {"name": "r²SCAN+rVV10", "program": "dft", "known_error": "In our tests on 74 crystals, 83 quadrupole couplings of various elements lay typically 10% from the measured ones, and within 25% four times in five, though small ones can be far off."}, "notes": ["The gradients are for atoms at rest. Vzz is the tensor's principal value of largest size. A coupling is the size of eQVzz/h, for the isotope's tabulated quadrupole moment Q (Stone, IAEA, INDC(NDS)-0833, 2021). A site's number counts its element's sites in the structure's order.", "The remaining notes are on the crystal's structure and ground state.", "The gap of a halide in r²SCAN+rVV10 is typically 25 to 35% too narrow, by our tests."], "caution": "The crystal's structure or ground state is in some doubt; see the notes after the results.", "structure": {"cell": {"a": 12.234, "b": 11.495, "c": 6.477, "beta": 100.4}, "sites": [["Na", "4e", 0, 0.0928, 0.25], ["Li", "4e", 0, 0.7374, 0.25], ["Zn", "8f", 0.1914, 0.4108, 0.2875], ["Cl", "8f", 0.1216, 0.0936, 0.6429], ["Cl", "8f", 0.1198, 0.2589, 0.0992], ["Cl", "8f", 0.1321, 0.4203, 0.6078]], "relaxed_in": "r²SCAN+rVV10", "starting_structure": "a calculated one from the Alexandria database"}, "values": {"sites": {"Na": {"Vzz_1e21_V_per_m2": 0.22, "asymmetry": 0.44, "isotope": "23Na", "quadrupole_coupling_size_MHz": 0.542, "highest_NQR_line_MHz": 0.279}, "Li": {"Vzz_1e21_V_per_m2": -0.093, "asymmetry": 0.27, "isotope": "7Li", "quadrupole_coupling_size_MHz": 0.09, "highest_NQR_line_MHz": 0.045}, "Zn": {"Vzz_1e21_V_per_m2": -3.07, "asymmetry": 0.71, "isotope": "67Zn", "quadrupole_coupling_size_MHz": 9.06, "highest_NQR_line_MHz": 2.52}, "Cl1": {"Vzz_1e21_V_per_m2": 11.0, "asymmetry": 0.13, "Vzz_axis": "towards a neighbouring Zn", "isotope": "35Cl", "quadrupole_coupling_size_MHz": 21.8, "highest_NQR_line_MHz": 10.9}, "Cl2": {"Vzz_1e21_V_per_m2": 12.6, "asymmetry": 0.32, "Vzz_axis": "towards a neighbouring Zn", "isotope": "35Cl", "quadrupole_coupling_size_MHz": 24.9, "highest_NQR_line_MHz": 12.7}, "Cl3": {"Vzz_1e21_V_per_m2": -12.1, "asymmetry": 0.69, "Vzz_axis": "at 89° to its shortest bond (to Zn)", "isotope": "35Cl", "quadrupole_coupling_size_MHz": 23.9, "highest_NQR_line_MHz": 12.9}}}, "ground_state": {"method": "r²SCAN+rVV10", "program": "dft", "energy_above_hull_meV_per_atom": 14, "magnetic_order": "none"}, "notes_on_the_results": {"notes": ["By Löwdin's projections, Cl1's p orbital along the axis of Vzz holds 1.82 electrons, and the two across it 1.95 each on average; Cl2's p orbital along the axis of Vzz holds 1.80 electrons, and the two across it 1.96 each on average; Cl3's p orbital along the axis of Vzz holds 1.98 electrons, and the two across it 1.84 each on average. These counts move charge from anions to cations, so they compare only between sites with like neighbours, and to about 0.03 electron. In our tests an imbalance of under 0.2 electron followed the gradient poorly.", "The remaining notes are on the crystal's structure and ground state.", "The crystal's relaxation moved far from the starting structure."]}, "run_times": {"this_property": ["r²SCAN+rVV10 single point with electric field gradients (20 atoms, 90 k-points): 18 s on 16 vCPUs (Intel Xeon).", "r²SCAN+rVV10 single point (20 atoms, 90 k-points): 20 s on 16 vCPUs (Intel Xeon).", "Together these used 10 vCPU-minutes."]}}